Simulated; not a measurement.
{"series": "A molecule parts over two of the surface's atoms (the proton's relay: none; the surface: hydroxylated monoclinic ZrO₂(001), with 7.5 bridging OH per nm²; the atoms to which its halves are drawn: Zr and O)", "what_changes": "the etchant", "about": "These values are gathered from the members' own records, and the series may have further members that aren't given here. A pair of members is compared in the methods that have both. The methods disagree on it if two put it in opposite orders, each by more than any stated margin, and it's otherwise too close to tell if one is within that margin. Signs are counted likewise. A percentage is null where the mean size is within the margin. Agreement between methods doesn't show that they're right.", "quantities": [{"quantity": "the largest rise on the whole way from the reactants to the products, any desorption included, in eV", "methods_and_checks": ["Plane-wave PAW DFT on slabs in VASP 6.6.1, with no zero-point terms. A learned potential proposed the structures, r²SCAN+rVV10 converged them, and any other method is a single point on those. This sort of step hasn't been checked against measurements. Where 17 saddles from the same search were set against experiments, mostly for small molecules on silicon and metals, r²SCAN+rVV10's energy from the gas was off by 0.38 eV on average (70% of their mean size), and too low in 16. These checks, and any counts of repeated searches, are from calculations in our DFT code, another code. The quickest 26 of 28 steps that were searched afresh in both codes had the same sort of outcome, though in one a search found only a part of the path. Their r²SCAN+rVV10 barriers and other energies differed by a mean 0.018 eV (under 2%), and by at most 0.05 eV but for two reaction energies (0.13 and 0.28 eV), whose searches probably found different products. The other 2 weren't compared. RPBE has no dispersion term, so can put a state that dispersion binds, as it does a large adsorbed molecule, far too high. The methods' agreement is therefore also counted without it."], "members": [{"member": "HBr", "note": "No saddle was found.", "r²SCAN+rVV10": 0.0}, {"member": "HCl", "note": "No saddle was found.", "r²SCAN+rVV10": 0.0}, {"member": "HF", "note": "A path with no barrier was found. The rise from the adsorbed complex is unknown."}]}, {"quantity": "the reaction energy, in eV", "methods_and_checks": ["Plane-wave PAW DFT on slabs in VASP 6.6.1, with no zero-point terms. A learned potential proposed the structures, r²SCAN+rVV10 converged them, and any other method is a single point on those. This sort of step hasn't been checked against measurements. Where 17 saddles from the same search were set against experiments, mostly for small molecules on silicon and metals, r²SCAN+rVV10's energy from the gas was off by 0.38 eV on average (70% of their mean size), and too low in 16. These checks, and any counts of repeated searches, are from calculations in our DFT code, another code. The quickest 26 of 28 steps that were searched afresh in both codes had the same sort of outcome, though in one a search found only a part of the path. Their r²SCAN+rVV10 barriers and other energies differed by a mean 0.018 eV (under 2%), and by at most 0.05 eV but for two reaction energies (0.13 and 0.28 eV), whose searches probably found different products. The other 2 weren't compared. RPBE has no dispersion term, so can put a state that dispersion binds, as it does a large adsorbed molecule, far too high. The methods' agreement is therefore also counted without it."], "members": [{"member": "HBr", "note": "Its path ends as Br (on 1 Zr) + H (on 1 O).", "r²SCAN+rVV10": -1.61, "HSE06-D3(BJ)": -1.71, "rev-vdW-DF2": -1.4, "RPBE": -0.68}, {"member": "HCl", "note": "Its path ends as Cl (on 1 Zr) + H (on 1 O).", "r²SCAN+rVV10": -1.53, "HSE06-D3(BJ)": -1.57, "rev-vdW-DF2": -1.32, "RPBE": -0.64}, {"member": "HF", "note": "Its path ends as F (on 1 Zr) + H (on 1 O).", "r²SCAN+rVV10": -1.57, "HSE06-D3(BJ)": -1.45, "rev-vdW-DF2": -1.37, "RPBE": -0.85}], "agreement": {"margin": 0.03, "all methods but RPBE": {"on_each_member's_sign": {"agree": 3, "disagree": 0}, "on_each_pair's_order": {"agree": 1, "disagree": 1, "too_close_to_tell": 1}}, "all methods": {"on_each_member's_sign": {"agree": 3, "disagree": 0}, "on_each_pair's_order": {"agree": 1, "disagree": 2}}, "HSE06-D3(BJ) against r²SCAN+rVV10": {"on_each_member's_sign": {"agree": 3, "disagree": 0}, "on_each_pair's_order": {"agree": 2, "disagree": 1}, "mean_difference": -0.00667, "mean_absolute_difference_as_percent_of_the_mean_size": 5.5, "mean_absolute_difference_in_changes_between_members_as_percent_of_their_mean_size": 275.0}, "rev-vdW-DF2 against r²SCAN+rVV10": {"on_each_member's_sign": {"agree": 3, "disagree": 0}, "on_each_pair's_order": {"agree": 2, "disagree": 0, "too_close_to_tell": 1}, "mean_difference": 0.207, "mean_absolute_difference_as_percent_of_the_mean_size": 13.2, "mean_absolute_difference_in_changes_between_members_as_percent_of_their_mean_size": 12.5}, "RPBE against r²SCAN+rVV10": {"on_each_member's_sign": {"agree": 3, "disagree": 0}, "on_each_pair's_order": {"agree": 2, "disagree": 1}, "mean_difference": 0.847, "mean_absolute_difference_as_percent_of_the_mean_size": 53.9, "mean_absolute_difference_in_changes_between_members_as_percent_of_their_mean_size": 262.5}}}]}